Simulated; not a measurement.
{"formula": "MgZrN2", "space_group": "R-3m", "property": "point defect", "of": {"defect": "Mg on Zr's site"}, "method": {"name": "r²SCAN supercell at one k-point, searched from several starting structures in PBEsol, corrected for its size, and set against HSE06's band edges", "program": "VASP 6.6.1, with our DFT code for the band edges and the permittivity, and pydefect 0.10.1 for the correction"}, "notes": ["Charges from 0 to −2 were calculated, in a supercell of 60 atoms whose images lie 9.6 Å apart. There, at one mean-value k-point, away from Γ, VASP relaxed nine defect structures with PBEsol, and then, with r²SCAN, the best at each charge that the defect held. A relaxation stops, often at its first step in the second functional, once it is predicted to gain under 4 meV more in the first or 8 meV in the second, and that gain is counted. One that runs out of steps may have up to 50 meV left. The size correction (after Kumagai and Oba) uses a static permittivity of 24 to 62 by axis.", "Only the nearest neighbours are listed, so longer bonds may be left out.", "The remaining notes are on the crystal's structure and ground state.", "The gap in r²SCAN is typically 20 to 30% too narrow, by our tests."], "caution": "The crystal's structure or ground state is in some doubt; see the notes after the results.", "values": {"host_band_gap_eV": 2.04, "stable_charges": [0, -1, -2], "further_charges_may_be_stable": true, "transition_levels": [{"charges": "0/-1", "above_valence_band_eV": 0.01, "below_conduction_band_eV": 2.04, "kind": "shallow acceptor"}, {"charges": "-1/-2", "above_valence_band_eV": 0.02, "below_conduction_band_eV": 2.02, "kind": "shallow acceptor"}], "formation_energy_with_fermi_level_at_valence_band_top_eV": {"0": 3.44, "-1": 3.45, "-2": 3.47}, "formation_energy_with_fermi_level_in_mid_gap_eV": 1.43, "growth_for_these_energies": {"favours_the_defect": "most", "chemical_potentials_from_elements_at_0_K_eV": {"Mg": -0.85, "Zr": -3.48}, "in_equilibrium_with": ["N₂ gas at 1000 K and 1 bar", "solid Mg₃N₂ from the Materials Project"]}, "opposite_growth": {"chemical_potentials_from_elements_at_0_K_eV": {"Mg": 0.0, "Zr": -1.72}, "in_equilibrium_with": ["solid MgZr₃N₄ from our own calculations"], "adds_to_formation_energy_eV": 0.92}}, "structure": {"cell": {"a": 3.214, "c": 15.383}, "sites": [["Mg", "3a", 0, 0, 0], ["Zr", "3b", 0, 0, 0.5], ["N", "6c", 0, 0, 0.2461]], "relaxed_in": "r²SCAN", "starting_structure": "a calculated one from the Alexandria database"}, "ground_state": {"method": "r²SCAN", "program": "our DFT code", "energy_above_hull_meV_per_atom": 11, "magnetic_order": "none"}, "notes_on_the_results": {"notes": ["Aligned by the mean electrostatic potential, HSE06's valence-band top lies 0.51 eV below r²SCAN's, and its conduction-band bottom 0.08 eV above r²SCAN's, whose gap is 1.45 eV with the supercell's settings. Unless it is said below, a deep level stays put while those edges move, so its depth changes by that edge's shift.", "The level (0/−1) is shallow: no deeper state of its hole was found by a search that began in PBEsol, and a hydrogen-like model with a calculated band mass of 0.72 free-electron masses binds it by under 0.01 eV. The level (−1/−2) is shallow: no deeper state of its hole was found by a search that began in PBEsol, and a hydrogen-like model with a calculated band mass of 0.72 free-electron masses binds it by roughly 0.019 eV.", "At a charge of −2, it has 6 N at 2.27 Å, where Zr had 6 N at 2.22 Å.", "No run was made at a positive charge, since the search stops where PBEsol shows no level of the defect's own for more holes, so such a state isn't ruled out.", "N₂ is taken as no richer than at 1000 K and 1 bar, and all else is at 0 K. With the Fermi level less than 0.31 eV below the conduction-band bottom its energy is below zero, so it would form until it had pushed the Fermi level back.", "The remaining notes are on the crystal's structure and ground state.", "The crystal lies 11 meV per atom above another structure of this formula, one from the Materials Project in space group I4_1/amd."], "on_the_method": {"known_error": "This sort of defect wasn't checked systematically, but donors' levels deeper than 0.1 eV were 0.4 eV from measured ones on average, and anion vacancies' 0.6 eV; formation energies were 0.5 eV off for Schottky and Frenkel pairs, nearly all in halides, and a like calculation of neutral oxygen vacancies was 0.8 eV off."}}, "run_times": {"this_property": ["Our DFT code, r²SCAN single point (4 atoms, 196 k-points): 5 s on 4 vCPUs (AMD EPYC).", "Our DFT code, HSE06 single point with band energies (4 atoms, 432 k-points, bands at 2 k-points): 21 s on 16 vCPUs (AMD EPYC).", "Our DFT code, r²SCAN single point with band energies (4 atoms, 500 k-points, bands at 4 k-points): 5 s on 4 vCPUs (AMD EPYC).", "Our DFT code, r²SCAN DFPT Γ-point phonons, permittivity and Born charges with their ground state (4 atoms, 338 k-points, further k-points of its own for the field's response): 26 s on 4 vCPUs (AMD EPYC).", "pydefect, finite-size charge corrections, 8 runs: 2 to 3 s each on 4 vCPUs, summing to 17 s.", "Its runs, timed or not, include those on the perfect crystal, and any on an element, but not those behind its hull of competing phases."]}}